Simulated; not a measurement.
{"formula": "RbCuCl3", "space_group": "Pbcn", "property": "altermagnetism and spin splitting", "method": {"name": "r²SCAN+U+rVV10 (U = 3 eV on Cu)", "program": "dft", "known_error": "Its classing of a given order agreed with a second analysis for all 137 antiferromagnets in our tests, so it is as sure as the calculated order and structure."}, "notes": ["These values belong to the calculated collinear order, which may well not be the real one, and another order would have others.", "The remaining notes are on the crystal's structure and ground state.", "In our tests on five chlorides and bromides, the gap in r²SCAN with a U was up to 1.5 eV too narrow.", "r²SCAN+U+rVV10 can choose the wrong magnetic order, or give one to a crystal that really has none."], "structure": {"cell": {"a": 6.929, "b": 11.72, "c": 6.082}, "sites": [["Rb", "4c", 0, 0.3362, 0.25], ["Cu", "4a", 0, 0, 0], ["Cl", "4c", 0, 0.8468, 0.25], ["Cl", "8d", 0.2451, 0.0849, 0.1939]], "relaxed_in": "r²SCAN+U+rVV10 (U = 3 eV on Cu)", "starting_structure": "a calculated one from the Materials Project"}, "values": {"is_altermagnet": false, "largest_spin_moment_within_a_sphere_μB": 0.59, "best_other_order_less_best_altermagnet_meV_per_magnetic_atom": -0.3}, "ground_state": {"method": "r²SCAN+U+rVV10", "program": "dft", "energy_above_hull_meV_per_atom": 0, "magnetic_order": "antiferromagnetic"}, "notes_on_the_results": {"notes": ["In the calculated order, spins are parallel out to 6.08 Å, and opposed in half of the Cu–Cu pairs at 6.81 Å and in all at 6.93 Å. The real crystal's pattern can be another.", "It isn't an altermagnet, since a translation takes one spin's atoms to the other's, which makes the two spins' bands the same at every k-point. Of the orders that were searched, the best altermagnet lies within 0.5 meV per Cu of it, which is too close to rank. The two oppose about the same shares of the near pairs of spins, so a list of orders by those shares may show them as one."]}}